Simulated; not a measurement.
{"formula": "Pd6AuZn", "space_group": "P4/mmm", "property": "orbital make-up of the electronic states", "method": {"name": "r²SCAN, with Löwdin's projections of the states", "program": "our DFT code", "known_error": "In our tests on 61 crystals, our DFT code and VASP agreed within 0.05 eV on a centre and 1 point on a share nine times in ten, but another choice of orbitals often changes a share by 10 to 60% of itself, and typically moves a centre by 0.1 eV, or by 0.3 for an early metal's d and 0.7 for a metal's p."}, "notes": ["Our DFT code projects the states on free atoms' orbitals, made orthogonal by Löwdin's method, and our own script averages over energy, so counts and shares are approximate.", "A shell's centre is the mean energy of the middle 80% of its filled states, over all its element's atoms, and its marks are the means around their 10% and 90% points. Its count includes its share of the bonds, so a formally empty shell has one too.", "In our tests against measurement (in arXiv:1505.05245 and arXiv:2007.11150), r²SCAN put the d states of Zn and Cd 1.6 to 3.2 eV too high.", "Energies are from the Fermi level, and states are counted down to −12 eV, or −17 for Zn 3d. A shell may have gaps between its marks, so its centre is a mean and needn't be a level. Weight in a distant band can pull a mark far out, and the centre too.", "Densities of states are of both spins, and are converged to about 5%, except beside narrow peaks and in dips. Those at the Fermi level are averaged over about 0.1 eV, so beside a steep edge they take in its tail.", "The rest of the states lies in shells that aren't named, such as most elements' outer s, or in no orbital, as between the atoms. Most metals' empty p shells aren't projected on, so their neighbours' counts and shares take in part of that weight.", "These states are calculated without spin–orbit coupling, which would split Au 5d."], "values": {"filled_shells": {"Pd 4d": {"electrons_per_atom": 9.4, "centre_eV": -2.47, "lower_mark_eV": -4.7, "upper_mark_eV": -0.7}, "Au 5d": {"electrons_per_atom": 9.7, "centre_eV": -4.15, "lower_mark_eV": -5.4, "upper_mark_eV": -1.4}, "Zn 3d": {"electrons_per_atom": 10.0, "centre_eV": -6.96, "lower_mark_eV": -7.1, "upper_mark_eV": -6.3}}, "states_at_the_fermi_level_per_eV_per_atom": 1.03, "mean_states_per_eV_per_atom_in_ranges_from_the_fermi_level": {"−1.5 to 0 eV": 1.66, "−0.3 to 0 eV": 1.11, "0 to 0.3 eV": 0.71, "0 to 1.5 eV": 0.37}, "shares_at_the_fermi_level_percent": {"Pd 4d": 87, "Au 5d": 2, "the rest": 11}, "states_at_the_fermi_level_per_eV_per_atom_of_its_element": {"Pd 4d": 1.19, "Au 5d": 0.17, "Zn 3d": 0.006}}, "structure": {"cell": {"a": 3.949, "c": 7.7}, "sites": [["Pd", "1a", 0, 0, 0], ["Pd", "1b", 0, 0, 0.5], ["Pd", "4i", 0, 0.5, 0.2594], ["Au", "1c", 0.5, 0.5, 0], ["Zn", "1d", 0.5, 0.5, 0.5]], "relaxed_in": "r²SCAN", "starting_structure": "a calculated one from the Alexandria database"}, "ground_state": {"method": "r²SCAN", "program": "our DFT code", "energy_above_hull_meV_per_atom": 8, "magnetic_order": "none"}, "notes_on_the_results": {"notes": ["Within 1.5 eV of the Fermi level the density of states, per eV and atom and averaged over about 0.1 eV, is highest (2.24) at −1.20 eV. Within 1.5 eV of the Fermi level it is lowest (0.19) at the upper end of that range.", "The remaining notes are on the crystal's structure and ground state.", "Another structure of this formula, one from Alexandria in space group C2/m, lies 6 meV per atom below the crystal."]}, "run_times": {"this_property": ["Our DFT code, r²SCAN single point with density of states (8 atoms, 405 k-points, 2,601-point k-mesh for the density of states): 16 s on 16 vCPUs (Intel Xeon)."]}}